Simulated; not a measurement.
{"formula": "Sr3CoPtO6", "space_group": "C2/c", "property": "effective masses", "method": {"name": "r²SCAN+U without spin–orbit coupling or phonons, as the bare bands' conductivity masses, averaged over each edge's carriers at 300 K", "program": "The DFT code and BoltzTraP2 26.3.1"}, "notes": ["A carrier's mass is the harmonic mean over directions.", "The distance to the next band is the least at one k-point, among the states within 0.1 eV of the edge.", "A density-of-states mass is that of one band with both spins which would hold as many carriers.", "Spin–orbit coupling on its heavy atoms can change the masses markedly.", "The moments are held in their order, which a real crystal may have lost at 300 K. Another order, even of nearly the same energy, can halve or double a heavy mass.", "These masses can depend strongly on the U, and with the same U two codes differed by a quarter in one of our tests. Real carriers in such a crystal may hop as small polarons, which are left out.", "Coordinates of k are in the reciprocal axes of the conventional cell.", "The remaining notes are on the crystal's structure and ground state.", "In our tests on oxides, the gap in r²SCAN with a U missed measured ones by 0.5 eV on average, and was about as often too wide as too narrow.", "r²SCAN+U can choose the wrong magnetic order, or give one to a crystal that really has none.", "With a U, an order of the d orbitals can distort a crystal far more than it really does."], "caution": "Some of these results are doubtful; see the notes after them.", "structure": {"cell": {"a": 9.334, "b": 9.603, "c": 6.679, "beta": 92.2}, "sites": [["Sr", "4e", 0, 0.1129, 0.25], ["Sr", "8f", 0.1836, 0.4312, 0.3859], ["Co", "4e", 0, 0.746, 0.25], ["Pt", "4c", 0.25, 0.25, 0], ["O", "8f", 0.0589, 0.3453, 0.0355], ["O", "8f", 0.1269, 0.0873, 0.9058], ["O", "8f", 0.2234, 0.3158, 0.7131]], "relaxed_in": "r²SCAN+U (U = 2.3 eV on Co)", "starting_structure": "a calculated one from the Materials Cloud three-dimensional crystals database, as copied in the data set Massive Atomic Diversity"}, "values": {"electron_mass_mₑ": 4.1, "electron_masses_by_direction_mₑ": {"at 11° from the normal to the ab plane": 1.7, "at 11° from a": 12, "along b": 16}, "electron_density_of_states_mass_mₑ": 5.3, "effective_density_of_conduction_states_at_300_K_per_cm3": 3e+20, "conduction_bottom_at": "near k = (0.58, 0.06, 0.07)", "distance_to_the_next_conduction_band_of_its_spin_eV": 0.01, "distance_to_the_conduction_bottom_of_the_other_spin_eV": 0.14, "hole_mass_mₑ": 2.2, "hole_masses_by_direction_mₑ": {"at 33° from the normal to the bc plane": 1.1, "along b": 3.9, "at 33° from c": 4.5}, "hole_density_of_states_mass_mₑ": 2.5, "effective_density_of_valence_states_at_300_K_per_cm3": 1e+20, "valence_top_at": "zone-boundary point k = (0.5, 0.5, −0.5)", "distance_to_the_next_valence_band_of_its_spin_eV": 0.09, "distance_to_the_valence_top_of_the_other_spin_eV": 0.21}, "ground_state": {"method": "r²SCAN+U", "program": "dft", "energy_above_hull_meV_per_atom": 0, "magnetic_order": "ferromagnetic", "kind_of_order_is_decided_in_this_method": false}, "notes_on_the_results": {"notes": ["The remaining notes are on the crystal's structure and ground state.", "The crystal's relaxation began in space group R-3c with 22 atoms in the primitive cell, and didn't keep that symmetry.", "The magnetic order is undecided, since the lowest states are too close to rank with confidence.", "The gap depends on the order: in r²SCAN+U and on the same k-points, another state, with opposed spins and no net moment, has a gap that is 0.17 eV wider."], "on_the_method": {"known_error": "We have no test on magnets or on bands as narrow as its electrons', whose masses depend strongly on the functional and the U, and whose real carriers often hop as small polarons."}}, "run_times": {"this_property": ["r²SCAN+U single point with band energies, 6 runs (22 atoms, 128 k-points, spin-polarised): from 21 s (bands at 1 k-point) to 55 s (bands at 261 k-points) on 16 vCPUs (AMD EPYC), summing to 4.2 min.", "BoltzTraP2, band interpolation and Boltzmann transport (22 atoms, 18 bands, 572 irreducible k-points): 13 s on 4 vCPUs (AMD EPYC).", "Together these used 68 vCPU-minutes."]}}